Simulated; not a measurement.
{"formula": "Ni3Pt4Ga", "space_group": "I4/mmm", "property": "magnetic moments under pressure", "method": {"name": "r²SCAN, from cells of slightly less and more volume with the shape and atoms relaxed, at 0 K", "program": "dft", "known_error": "In our tests of r²SCAN on three strongly magnetic metals, the net moment's fall with pressure was within 12% of the measured one in two of them, but three times too small in YFe₂, and in 29 crystals whose d ln m/d ln V was 1 or more, another meta-GGA found no magnetic order in half, and typically differed by a factor of two in the rest."}, "notes": ["The values leave out spin–orbit coupling.", "The remaining notes are on the crystal's structure and ground state.", "r²SCAN can give a metal moments that are too large, or that the real one lacks, and can choose the wrong order."], "caution": "Some of these results are doubtful; see the notes after them.", "structure": {"cell": {"a": 3.882, "c": 14.263}, "sites": [["Ni", "2a", 0, 0, 0], ["Ni", "4e", 0, 0, 0.2491], ["Pt", "8g", 0, 0.5, 0.1264], ["Ga", "2b", 0, 0, 0.5]], "relaxed_in": "r²SCAN", "starting_structure": "a calculated one from the Alexandria database"}, "values": {"log_moment_slope_with_log_volume": 0.87, "hydrostatic_bulk_modulus_GPa": 227}, "ground_state": {"method": "r²SCAN", "program": "dft", "energy_above_hull_meV_per_atom": 5, "magnetic_order": "ferromagnetic"}, "notes_on_the_results": {"notes": ["With 2% less and more volume (steps of 0.02 in ln V), and the shape and atoms relaxed, in the same magnetic order, the pressure changes by +4.78 and −4.29 GPa, which is a bulk modulus of 227 GPa. Each 1% of volume changes a by 0.29% and c by 0.42%.", "The integral of the spin density's size, which is 0.50 μB per atom, changes by −1.66% when squeezed and by +1.83% when stretched, so d ln m/d ln V is 0.87. The net moment changes by −0.042 and +0.050 μB per formula unit.", "Its elastic constants didn't settle whether the structure is mechanically stable, and these results are for it with its symmetry kept."]}, "run_times": {"this_property": ["r²SCAN relaxation in a fixed cell, 7 runs (8 atoms, 800 k-points, spin-polarised): from 10 s (1 step) to 21 s (3 steps) on 16 vCPUs (AMD EPYC), summing to 1.9 min."]}}